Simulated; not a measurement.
{"formula": "MnPt6Sn", "space_group": "P4/mmm", "property": "plasma frequency and Fermi velocity", "method": {"name": "r²SCAN", "program": "The DFT code and BoltzTraP2 26.3.1", "known_error": "In our tests on 28 metals, its plasma frequencies missed the measured ones by 13% in the median and were mostly too high, most of all in the magnets Fe and FeSn, at 1.7 and 2.6 times the measured."}, "notes": ["BoltzTraP2 interpolated the bands from 1014 irreducible k-points. The sums over the Fermi surface are at 300 K, without spin–orbit coupling. The plasma frequency is Drude's, unscreened. All electrons are taken to have one mean free path λ, which isn't calculated. Correlations that make electrons heavier are left out.", "These are the figures of the magnetic order that is given, and can change much with that order.", "The remaining notes are on the crystal's structure and ground state.", "r²SCAN can give a metal moments that are too large, or that the real one lacks, and can choose the wrong order."], "structure": {"cell": {"a": 3.968, "c": 7.953}, "sites": [["Mn", "1a", 0, 0, 0], ["Pt", "1c", 0.5, 0.5, 0], ["Pt", "1d", 0.5, 0.5, 0.5], ["Pt", "4i", 0, 0.5, 0.242], ["Sn", "1b", 0, 0, 0.5]], "relaxed_in": "r²SCAN", "starting_structure": "a calculated one from the Alexandria database"}, "values": {"plasma_frequency_eV": 4.46, "rms_fermi_velocity_1e5_m_per_s": 4.07, "resistivity_times_mean_free_path_1e-16_ohm_m2": 11.1, "lowest_plasma_frequency_eV": 4.32, "highest_plasma_frequency_eV": 4.53, "resistivity_times_mean_free_path_along_best_axis_1e-16_ohm_m2": 11.0, "resistivity_times_mean_free_path_along_worst_axis_1e-16_ohm_m2": 11.3, "spin_polarisation_of_current_percent": 16}, "ground_state": {"method": "r²SCAN", "program": "dft", "energy_above_hull_meV_per_atom": 12, "magnetic_order": "ferromagnetic"}, "notes_on_the_results": {"notes": ["The plasma frequency is 4.53 eV in the ab plane and 4.32 along c, with a root mean square of 4.46.", "The resistivity times λ is 11.0 × 10⁻¹⁶ Ω m² in the ab plane and 11.3 along c, with a harmonic mean of 11.1.", "The mean plasma frequency is 3.40 eV for the majority spin and 2.89 eV for the minority spin, which add in squares. In these sums the two spins have 0.39 and 0.33 states per eV and atom, with root-mean-square velocities of 4.22 and 3.89 × 10⁵ m/s. With one relaxation time, the current's spin polarisation is 16%, in favour of the majority spin."]}, "run_times": {"this_property": ["r²SCAN single point with band energies, 8 runs (8 atoms, 784 k-points, spin-polarised): from 15 s (bands at 72 k-points) to 30 s (bands at 320 k-points) on 16 vCPUs (AMD EPYC), summing to 3.0 min.", "BoltzTraP2, band interpolation and Boltzmann transport, 4 runs (8 atoms, 16 bands): from 10 s (72 irreducible k-points) to 18 s (1,014 irreducible k-points) on 4 vCPUs (AMD EPYC), summing to 54 s.", "Together these used 52 vCPU-minutes."]}}